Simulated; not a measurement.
{"formula": "CaSiO3", "space_group": "C2/c", "property": "refractive index and optical absorption", "method": {"name": "r²SCAN by independent particles, moved to HSE06's gap, without excitons, local fields, phonons or spin–orbit coupling", "program": "dft", "known_error": "In our tests on 54 crystals with direct gaps over 1.2 eV, it missed the refractive index measured below the gap by 3% on average, while Abbe numbers were about a quarter too high, and absorption near the edge was often only half the measured."}, "notes": ["The onsets share the error of HSE06's gap. In our tests on 19 crystals other than halides to which it gave over 6 eV, HSE06 missed the measured gap, mostly an edge of absorption, by 0.65 eV on average, and was usually too narrow.", "The remaining notes are on the crystal's structure and ground state.", "A real form can lie above another if it is made at high pressure or temperature. DFT can also misrank two forms, as r²SCAN puts rutile above anatase, and hcp Co above bcc.", "The gap in r²SCAN is typically 20 to 30% too narrow, by our tests."], "caution": "The crystal's structure or ground state is in some doubt; see the notes after the results.", "structure": {"cell": {"a": 6.826, "b": 11.846, "c": 19.59, "beta": 90.65}, "sites": [["Ca", "4a", 0, 0, 0], ["Ca", "4e", 0, 0.0045, 0.25], ["Ca", "4e", 0, 0.3288, 0.25], ["Ca", "4e", 0, 0.6578, 0.25], ["Ca", "8f", 0.0111, 0.3355, 0.5004], ["Si", "8f", 0.0933, 0.1703, 0.6279], ["Si", "8f", 0.2016, 0.2027, 0.1222], ["Si", "8f", 0.2066, 0.4615, 0.1249], ["O", "8f", 0.0517, 0.0574, 0.8739], ["O", "8f", 0.0561, 0.2815, 0.8748], ["O", "8f", 0.1096, 0.3327, 0.1237], ["O", "8f", 0.1452, 0.1491, 0.1936], ["O", "8f", 0.1523, 0.1546, 0.0479], ["O", "8f", 0.1547, 0.4876, 0.6974], ["O", "8f", 0.1581, 0.4849, 0.5524], ["O", "8f", 0.1911, 0.1721, 0.7022], ["O", "8f", 0.2009, 0.1703, 0.5565]], "relaxed_in": "r²SCAN", "starting_structure": "a measured one from the Crystallography Open Database"}, "values": {"refractive_index_at_long_wavelengths": 1.63, "electronic_permittivity": 2.65, "refractive_index_at_589_nm": 1.64, "refractive_index_at_589_nm_by_polarisation": {"nearly perpendicular to the bc plane": 1.63, "along b": 1.63, "at 3° from c": 1.66}, "birefringence_at_long_wavelengths": 0.033, "birefringence_at_589_nm": 0.035, "abbe_number": 67, "onset_of_direct_absorption_at_1_per_μm_eV": 7.25, "onset_above_band_gap_eV": 0.71, "onset_of_direct_absorption_at_10_per_μm_eV": 8.05, "direct_absorption_at_589_nm_per_μm": 0, "efficiency_of_an_ideal_solar_cell_0.5_μm_thick_by_direct_absorption_percent": 0.0}, "measured": ["Measured on CaSiO3 (wollastonite, P-1): refractive index 1.63 (at 589 nm).", "Measured on CaSiO3 (pseudowollastonite (α)): refractive index 1.61 (at 589 nm, in the basal plane).", "Measured on CaSiO3 (wollastonite, P-1): refractive index 1.632 (at 589 nm, single listed value).", "Measured on CaSiO3 (pseudowollastonite, C2/c): refractive index 1.61 (at 589 nm, in the basal plane).", "Measured on CaSiO3 (wollastonite, P-1): size of the birefringence 0.014 (single crystal, at 589 nm).", "Measured on CaSiO3 (wollastonite, P-1): size of the birefringence 0.014 (at 589 nm, gamma minus alpha).", "Measured on CaSiO3 (wollastonite, triclinic, P-1): size of the birefringence 0.014 (at 589 nm, natural mineral)."], "ground_state": {"method": "r²SCAN", "program": "dft", "energy_above_hull_meV_per_atom": 17, "magnetic_order": "none"}, "notes_on_the_results": {"notes": ["Every transition is moved up by 1.09 eV, which makes the least direct gap 6.54 eV, as in HSE06. That is also its band gap.", "The transition across r²SCAN's least direct gap, at Γ, is forbidden or nearly so: its Kane energy 2|p|²/m is under 0.01 eV. The first transition at that point whose mean Kane energy is 1 eV or more lies 0.74 eV higher.", "Direct absorption that is under 1 per μm, but can still matter in a thick piece, begins at the least direct gap of 6.54 eV.", "Some polarisation reaches 1 per μm at 7.03 eV, and at 7.27 eV all of them do, a spread of 0.24 eV. The first polarisation lies along c and the last along b, 90° apart.", "Up to 14 eV, the mean ε₂, smoothed, has peaks of 3.7 at 10.1 eV and 2.8 at 12.2 eV.", "The remaining notes are on the crystal's structure and ground state.", "The crystal lies 17 meV per atom above another structure of this formula, a measured one (COD 9005777) in space group P-1."]}, "run_times": {"this_property": ["HSE06 single point with band energies (60 atoms, 9 k-points, bands at 5 k-points): 40 s on 32 vCPUs (AMD EPYC).", "r²SCAN single point with independent-particle optics, 2 runs (60 atoms, 24 k-points): 30 s (1 k-point for the optics, 170 empty bands) and 15 min (232 empty bands) on 16 vCPUs (AMD EPYC).", "Together these used 4.5 vCPU-hours."]}}